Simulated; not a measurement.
{"formula": "NaAmO2", "space_group": "I4_1/amd", "property": "band gap", "method": {"name": "HSE06, without phonons or spin–orbit coupling", "program": "our DFT code", "known_error": "We have no test on such magnets, and in our tests on four magnetic dioxides of actinides HSE06 missed the measured gap by 0.3 eV on average."}, "notes": ["The least direct gap is taken within one spin.", "With americium this gap may depend on the code: in our one test, of its diiodide, VASP's was 0.4 eV narrower than our DFT code's.", "HSE06's band edges were sought on its k-mesh, at points where the ground state's bands lie at or near their edges, and where its own levels pointed to a narrower gap. So a place that symmetry doesn't fix is usually taken from those bands, and is only rough.", "HSE06 with spin–orbit coupling isn't set up here for magnets.", "Spin–orbit coupling, which is left out, splits a partly filled f shell, and may change this gap markedly.", "Coordinates of k are in the reciprocal axes of the conventional cell.", "The remaining notes are on the crystal's structure and ground state.", "Nearly all the compounds of Am from which the hull is built are copies of like elements' compounds, so a missing competing phase is likelier than usual.", "A partly filled 5f shell has several states in r²SCAN, and a calculation can end in one that is up to 0.1 eV per atom above the lowest, with another gap and another ranking of the magnetic orders. In our tests against measurement, r²SCAN bound trivalent americium too weakly, by about 0.8 eV for each Am atom, and tetravalent by 0.4. So it can make americium divalent where it really isn't.", "The ground state's moments on americium are the spins alone, without the orbital moments that spin–orbit coupling brings. In trivalent americium, the usual kind, the orbital moment cancels the spin, so americium may really have no moment.", "r²SCAN can give a metal moments that are too large, or that the real one lacks, and can choose the wrong order."], "caution": "Some of these results are doubtful; see the notes after them.", "values": {"band_gap_eV": 2.1, "gap_type": "indirect", "valence_top_at": "Γ", "conduction_bottom_at": "near k = (0.43, 0.43, 0)", "least_direct_gap_eV": 2.22, "least_direct_gap_at": "Γ", "band_gap_with_spin_orbit_eV": null}, "structure": {"origin_choice": 2, "cell": {"a": 4.725, "c": 10.575}, "sites": [["Na", "4a", 0, 0.75, 0.125], ["Am", "4b", 0, 0.25, 0.375], ["O", "8e", 0, 0.25, 0.1533]], "relaxed_in": "r²SCAN", "starting_structure": "a guess, made by putting other elements into another crystal's structure, with its cell estimated from like compounds, by learned potentials and a fit to DFT's volumes"}, "ground_state": {"method": "r²SCAN", "program": "our DFT code", "energy_above_hull_meV_per_atom": 0, "band_gap_eV": 0.0, "band_gap_with_spin_orbit_eV": 0.0, "magnetic_order": "ferromagnetic"}, "notes_on_the_results": {"notes": ["Both edges belong to the majority spin.", "HSE06's state is the lower of two that were found with the d or f orbitals filled differently, by 14 meV per atom.", "The structure was relaxed as a metal's, since r²SCAN leaves it no gap.", "The remaining notes are on the crystal's structure and ground state.", "r²SCAN puts the filled 5f levels of americium too high and the empty ones too low, which can close a gap, and then makes its magnetic order unreliable. Such salts are usually insulators, so the real crystal may well have a gap.", "Spin–orbit coupling takes the ground state's density of states at the Fermi level from 0.39 to 0.58 per eV per atom. So large a change may come from a sharp peak, and is then unreliable."]}, "run_times": {"this_property": ["Our DFT code, HSE06 single point with band energies, 2 runs (8 atoms, 147 k-points, bands at 7 k-points, spin-polarised): 3.7 to 61 min each on 16 vCPUs (Intel Xeon).", "Our DFT code, PBEsol+U single point, 2 runs (8 atoms, 3×3×3 k-mesh, spin-polarised): 3 s each on 4 vCPUs (AMD EPYC).", "Our DFT code, PBEsol+U search for the lowest filling of the orbitals (8 atoms, 3×3×3 k-mesh, spin-polarised, light settings): 37 s on 4 vCPUs (AMD EPYC).", "Together these used 17 vCPU-hours."]}}